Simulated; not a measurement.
{"material": "amorphous Ta₀.₈Si₀.₂O₂.₄ on GaN", "family": "amorphous insulators on GaN and silicon carbide", "design": {"channel": "GaN", "host": "Ta", "guest": "Si", "share": 0.2, "nitrogen": 0}, "what": "one periodic stack of amorphous Ta₀.₈Si₀.₂O₂.₄ and GaN(0001), with two interfaces", "formula": "Ga120Ta24H18N120O81Si6", "method": "Quenched from the melt with the learned potential PET-MAD, and partly relaxed in r²SCAN with the channel's inner planes held. The barriers use this stack's line-up, HSE06 edges for the channel, and dielectric-dependent PBE0 edges for the vibrating glass. The channel is two mirrored halves, whose backs are capped with hydrogen and face each other across a gap.", "check_against_measurements": {"summary": "Barriers for holes were compared with 18 photoemission values from three groups, mostly of simple oxides on GaN. A change of insulator within one group's values was 0.63 eV off, against 1.03 eV for predicting no change, but among the metal oxides alone it was hardly better than predicting no change. Barriers for electrons failed the same check (1.6 eV off, no better than no change), and oxynitrides, the interface's own dipole and the other properties are unchecked.", "properties": {"barrier for holes": {"bar": "missed, with an error in a change of 0.63 eV, where 0.5 was allowed and predicting no change gives 1.03", "least_change_taken_as_resolved": "0.65 eV"}}, "failed": {"barrier for electrons": "an error in a change of 1.63 eV, against a bar of 0.50 and 1.60 for predicting no change"}}, "known_limit": "Against 12 measured cases on GaN and SiC, ten of this method's conduction edges were within about 0.8 eV, as often high as low. MgO's was about 3 eV too low, and that of an oxide of Al and Ti 1.5 eV too high. So a change in the barrier for electrons between insulators was no better than predicting none.", "caveats": ["By our own rule, a cell is partly crystallised if its cations' strongest Bragg peak is over half a perfect crystal's. Glassy ones have 0.15 to 0.4 of it, and some lie between.", "The hybrid's gaps of these glasses can miss those of real films by about 2 eV either way. Silica's is 9.9 eV against a measured 8.9 (Afanas'ev and Stesmans, 2000), and MgO's barriers on GaN are 2.3 eV for holes and 0.1 for electrons, against a measured 1.2 and 2.8 (Supardan and colleagues, 2019)."], "against_photoemission": "This very pair wasn't compared. In the check's Ta₂O₅ on GaN, the insulator's conduction edge over the channel's valence edge is 0.78 eV above one group's measured value, and the barrier for holes is 0.44 eV above one group's measured value. This design may miss by another amount.", "quench_ps": 13.8, "partly_crystallised": false, "strongest_bragg_peak_of_the_cations": 0.229, "barriers_ev": {"electrons": 1.632, "holes": 1.27}, "r2scan_gap_at_one_k_point_ev": 2.386, "largest_force_left_ev_angstrom": 0.104, "structure_from_learned_potential": {"lattice_angstrom": [[9.567, 5.524, 0.0], [-9.567, 5.524, 0.0], [0.0, 0.0, 46.141]], "sites_fractional": [["Ga", 0.9992, 0.4959, 0.6072], ["Ga", 0.1669, 0.8324, 0.6087], ["Ga", 0.9994, 0.0008, 0.6068], ["Ga", 0.1708, 0.3377, 0.6065], ["Ga", 0.3388, 0.6694, 0.6053], ["Ga", 0.3328, 0.1708, 0.6092], ["Ga", 0.5039, 0.505, 0.6069], ["Ga", 0.6693, 0.8366, 0.6088], ["Ga", 0.4991, 0.9988, 0.608], ["Ga", 0.6666, 0.3352, 0.6085], ["Ga", 0.8319, 0.6649, 0.6072], ["Ga", 0.8265, 0.1635, 0.6079], ["N", 0.1663, 0.6648, 0.5941], ["N", 0.3319, 0.0031, 0.5952], ["N", 0.1676, 0.1685, 0.5941], ["N", 0.3376, 0.5028, 0.5926], ["N", 0.5052, 0.8383, 0.5931], ["N", 0.5005, 0.335, 0.5944], ["N", 0.6684, 0.6702, 0.5937], ["N", 0.8339, 0.0015, 0.593], ["N", 0.6627, 0.1684, 0.594], ["N", 0.834, 0.4977, 0.5938], ["N", 0.0006, 0.8323, 0.5949], ["N", 0.9986, 0.328, 0.5939], ["Ga", 0.1663, 0.6664, 0.5518], ["Ga", 0.3332, 0.0008, 0.5524], ["Ga", 0.167, 0.1669, 0.5518], ["Ga", 0.3342, 0.5004, 0.5509], ["Ga", 0.5019, 0.8348, 0.5514], ["Ga", 0.5001, 0.3332, 0.5521], ["Ga", 0.6668, 0.6677, 0.5517], ["Ga", 0.833, 0.0002, 0.5516], ["Ga", 0.6662, 0.167, 0.5519], ["Ga", 0.8331, 0.4991, 0.5517], ["Ga", 0.0002, 0.833, 0.5521], ["Ga", 0.9994, 0.3319, 0.5517], ["N", 0.0, 0.5, 0.5379], ["N", 0.1667, 0.8333, 0.5379], ["N", 0.0, 0.0, 0.5379], ["N", 0.1667, 0.3333, 0.5379], ["N", 0.3333, 0.6667, 0.5379], ["N", 0.3333, 0.1667, 0.5379], ["N", 0.5, 0.5, 0.5379], ["N", 0.6667, 0.8333, 0.5379], ["N", 0.5, 0.0, 0.5379], ["N", 0.6667, 0.3333, 0.5379], ["N", 0.8333, 0.6667, 0.5379], ["N", 0.8333, 0.1667, 0.5379], ["Ga", 0.0, 0.5, 0.4955], ["Ga", 0.1667, 0.8333, 0.4955], ["Ga", 0.0, 0.0, 0.4955], ["Ga", 0.1667, 0.3333, 0.4955], ["Ga", 0.3333, 0.6667, 0.4955], ["Ga", 0.3333, 0.1667, 0.4955], ["Ga", 0.5, 0.5, 0.4955], ["Ga", 0.6667, 0.8333, 0.4955], ["Ga", 0.5, 0.0, 0.4955], ["Ga", 0.6667, 0.3333, 0.4955], ["Ga", 0.8333, 0.6667, 0.4955], ["Ga", 0.8333, 0.1667, 0.4955], ["N", 0.1667, 0.6667, 0.4816], ["N", 0.3333, 1.0, 0.4816], ["N", 0.1667, 0.1667, 0.4816], ["N", 0.3333, 0.5, 0.4816], ["N", 0.5, 0.8333, 0.4816], ["N", 0.5, 0.3333, 0.4816], ["N", 0.6667, 0.6667, 0.4816], ["N", 0.8333, 1.0, 0.4816], ["N", 0.6667, 0.1667, 0.4816], ["N", 0.8333, 0.5, 0.4816], ["N", 0.0, 0.8333, 0.4816], ["N", 1.0, 0.3333, 0.4816], ["Ga", 0.1667, 0.6667, 0.4392], ["Ga", 0.3333, 1.0, 0.4392], ["Ga", 0.1667, 0.1667, 0.4392], ["Ga", 0.3333, 0.5, 0.4392], ["Ga", 0.5, 0.8333, 0.4392], ["Ga", 0.5, 0.3333, 0.4392], ["Ga", 0.6667, 0.6667, 0.4392], ["Ga", 0.8333, 1.0, 0.4392], ["Ga", 0.6667, 0.1667, 0.4392], ["Ga", 0.8333, 0.5, 0.4392], ["Ga", 0.0, 0.8333, 0.4392], ["Ga", 1.0, 0.3333, 0.4392], ["N", 0.0, 0.5, 0.4253], ["N", 0.1667, 0.8333, 0.4253], ["N", 0.0, 0.0, 0.4253], ["N", 0.1667, 0.3333, 0.4253], ["N", 0.3333, 0.6667, 0.4253], ["N", 0.3333, 0.1667, 0.4253], ["N", 0.5, 0.5, 0.4253], ["N", 0.6667, 0.8333, 0.4253], ["N", 0.5, 0.0, 0.4253], ["N", 0.6667, 0.3333, 0.4253], ["N", 0.8333, 0.6667, 0.4253], ["N", 0.8333, 0.1667, 0.4253], ["Ga", 0.0, 0.5, 0.3829], ["Ga", 0.1667, 0.8333, 0.3829], ["Ga", 0.0, 0.0, 0.3829], ["Ga", 0.1667, 0.3333, 0.3829], ["Ga", 0.3333, 0.6667, 0.3829], ["Ga", 0.3333, 0.1667, 0.3829], ["Ga", 0.5, 0.5, 0.3829], ["Ga", 0.6667, 0.8333, 0.3829], ["Ga", 0.5, 0.0, 0.3829], ["Ga", 0.6667, 0.3333, 0.3829], ["Ga", 0.8333, 0.6667, 0.3829], ["Ga", 0.8333, 0.1667, 0.3829], ["N", 0.1667, 0.6667, 0.3691], ["N", 0.3333, 1.0, 0.3691], ["N", 0.1667, 0.1667, 0.3691], ["N", 0.3333, 0.5, 0.3691], ["N", 0.5, 0.8333, 0.3691], ["N", 0.5, 0.3333, 0.3691], ["N", 0.6667, 0.6667, 0.3691], ["N", 0.8333, 1.0, 0.3691], ["N", 0.6667, 0.1667, 0.3691], ["N", 0.8333, 0.5, 0.3691], ["N", 0.0, 0.8333, 0.3691], ["N", 1.0, 0.3333, 0.3691], ["H", 0.3333, 1.0, 0.347], ["H", 0.1667, 0.1667, 0.347], ["H", 0.3333, 0.5, 0.347], ["H", 0.5, 0.8333, 0.347], ["H", 0.6667, 0.6667, 0.347], ["H", 0.6667, 0.1667, 0.347], ["H", 0.8333, 0.5, 0.347], ["H", 0.0, 0.8333, 0.347], ["H", 1.0, 0.3333, 0.347], ["Ga", 0.0026, 0.5023, 0.9988], ["Ga", 0.1735, 0.8378, 0.9997], ["Ga", 0.9996, 0.0029, 0.0009], ["Ga", 0.1675, 0.3334, 0.0004], ["Ga", 0.3297, 0.6664, 0.0019], ["Ga", 0.3326, 0.1676, 0.0005], ["Ga", 0.4994, 0.5048, 0.0011], ["Ga", 0.666, 0.836, 0.9995], ["Ga", 0.502, 0.0133, 0.0012], ["Ga", 0.6673, 0.3367, 0.9986], ["Ga", 0.8284, 0.6675, 0.001], ["Ga", 0.8319, 0.1695, 0.0017], ["N", 0.164, 0.6686, 0.0141], ["N", 0.3329, 0.0034, 0.0155], ["N", 0.1668, 0.1681, 0.0148], ["N", 0.3311, 0.5003, 0.0155], ["N", 0.4987, 0.8396, 0.0122], ["N", 0.5011, 0.3362, 0.0128], ["N", 0.6637, 0.6718, 0.0152], ["N", 0.8316, 0.0017, 0.0139], ["N", 0.6693, 0.1745, 0.0155], ["N", 0.8355, 0.502, 0.0131], ["N", 0.0014, 0.8343, 0.0123], ["N", 0.0013, 0.3357, 0.0133], ["Ga", 0.1657, 0.6667, 0.0563], ["Ga", 0.3331, 0.0004, 0.0569], ["Ga", 0.1671, 0.1672, 0.0565], ["Ga", 0.3329, 0.4994, 0.0569], ["Ga", 0.5002, 0.8344, 0.0557], ["Ga", 0.5005, 0.3334, 0.0557], ["Ga", 0.666, 0.6674, 0.0568], ["Ga", 0.833, 0.0, 0.0563], ["Ga", 0.667, 0.1682, 0.0569], ["Ga", 0.8337, 0.4996, 0.0557], ["Ga", 0.0007, 0.8334, 0.0557], ["Ga", 0.0008, 0.3342, 0.056], ["N", 0.0, 0.5, 0.0702], ["N", 0.1667, 0.8333, 0.0702], ["N", 0.0, 0.0, 0.0702], ["N", 0.1667, 0.3333, 0.0702], ["N", 0.3333, 0.6667, 0.0702], ["N", 0.3333, 0.1667, 0.0702], ["N", 0.5, 0.5, 0.0702], ["N", 0.6667, 0.8333, 0.0702], ["N", 0.5, 0.0, 0.0702], ["N", 0.6667, 0.3333, 0.0702], ["N", 0.8333, 0.6667, 0.0702], ["N", 0.8333, 0.1667, 0.0702], ["Ga", 0.0, 0.5, 0.1126], ["Ga", 0.1667, 0.8333, 0.1126], ["Ga", 0.0, 0.0, 0.1126], ["Ga", 0.1667, 0.3333, 0.1126], ["Ga", 0.3333, 0.6667, 0.1126], ["Ga", 0.3333, 0.1667, 0.1126], ["Ga", 0.5, 0.5, 0.1126], ["Ga", 0.6667, 0.8333, 0.1126], ["Ga", 0.5, 0.0, 0.1126], ["Ga", 0.6667, 0.3333, 0.1126], ["Ga", 0.8333, 0.6667, 0.1126], ["Ga", 0.8333, 0.1667, 0.1126], ["N", 0.1667, 0.6667, 0.1264], ["N", 0.3333, 1.0, 0.1264], ["N", 0.1667, 0.1667, 0.1264], ["N", 0.3333, 0.5, 0.1264], ["N", 0.5, 0.8333, 0.1264], ["N", 0.5, 0.3333, 0.1264], ["N", 0.6667, 0.6667, 0.1264], ["N", 0.8333, 1.0, 0.1264], ["N", 0.6667, 0.1667, 0.1264], ["N", 0.8333, 0.5, 0.1264], ["N", 0.0, 0.8333, 0.1264], ["N", 1.0, 0.3333, 0.1264], ["Ga", 0.1667, 0.6667, 0.1689], ["Ga", 0.3333, 1.0, 0.1689], ["Ga", 0.1667, 0.1667, 0.1689], ["Ga", 0.3333, 0.5, 0.1689], ["Ga", 0.5, 0.8333, 0.1689], ["Ga", 0.5, 0.3333, 0.1689], ["Ga", 0.6667, 0.6667, 0.1689], ["Ga", 0.8333, 1.0, 0.1689], ["Ga", 0.6667, 0.1667, 0.1689], ["Ga", 0.8333, 0.5, 0.1689], ["Ga", 0.0, 0.8333, 0.1689], ["Ga", 1.0, 0.3333, 0.1689], ["N", 0.0, 0.5, 0.1827], ["N", 0.1667, 0.8333, 0.1827], ["N", 0.0, 0.0, 0.1827], ["N", 0.1667, 0.3333, 0.1827], ["N", 0.3333, 0.6667, 0.1827], ["N", 0.3333, 0.1667, 0.1827], ["N", 0.5, 0.5, 0.1827], ["N", 0.6667, 0.8333, 0.1827], ["N", 0.5, 0.0, 0.1827], ["N", 0.6667, 0.3333, 0.1827], ["N", 0.8333, 0.6667, 0.1827], ["N", 0.8333, 0.1667, 0.1827], ["Ga", 0.0, 0.5, 0.2251], ["Ga", 0.1667, 0.8333, 0.2251], ["Ga", 0.0, 0.0, 0.2251], ["Ga", 0.1667, 0.3333, 0.2251], ["Ga", 0.3333, 0.6667, 0.2251], ["Ga", 0.3333, 0.1667, 0.2251], ["Ga", 0.5, 0.5, 0.2251], ["Ga", 0.6667, 0.8333, 0.2251], ["Ga", 0.5, 0.0, 0.2251], ["Ga", 0.6667, 0.3333, 0.2251], ["Ga", 0.8333, 0.6667, 0.2251], ["Ga", 0.8333, 0.1667, 0.2251], ["N", 0.1667, 0.6667, 0.239], ["N", 0.3333, 1.0, 0.239], ["N", 0.1667, 0.1667, 0.239], ["N", 0.3333, 0.5, 0.239], ["N", 0.5, 0.8333, 0.239], ["N", 0.5, 0.3333, 0.239], ["N", 0.6667, 0.6667, 0.239], ["N", 0.8333, 1.0, 0.239], ["N", 0.6667, 0.1667, 0.239], ["N", 0.8333, 0.5, 0.239], ["N", 0.0, 0.8333, 0.239], ["N", 1.0, 0.3333, 0.239], ["H", 0.3333, 1.0, 0.2611], ["H", 0.1667, 0.1667, 0.2611], ["H", 0.3333, 0.5, 0.2611], ["H", 0.5, 0.8333, 0.2611], ["H", 0.6667, 0.6667, 0.2611], ["H", 0.6667, 0.1667, 0.2611], ["H", 0.8333, 0.5, 0.2611], ["H", 0.0, 0.8333, 0.2611], ["H", 1.0, 0.3333, 0.2611], ["O", 0.5157, 0.1062, 0.9654], ["O", 0.1912, 0.0133, 0.916], ["O", 0.6446, 0.3188, 0.6496], ["O", 0.5154, 0.9641, 0.756], ["Ta", 0.6176, 0.8557, 0.9223], ["O", 0.1121, 0.185, 0.7438], ["O", 0.2699, 0.6088, 0.7981], ["O", 0.7546, 0.1459, 0.7934], ["Ta", 0.3514, 0.0061, 0.9364], ["Ta", 0.0908, 0.4082, 0.6736], ["Ta", 0.1823, 0.0997, 0.8279], ["O", 0.33, 0.7044, 0.7447], ["O", 0.4657, 0.153, 0.6944], ["Si", 0.8267, 0.81, 0.7223], ["Ta", 0.1448, 0.3538, 0.7409], ["O", 0.1619, 0.7752, 0.8428], ["O", 0.4769, 0.9885, 0.6484], ["O", 0.1736, 0.4624, 0.9098], ["O", 0.1849, 0.8194, 0.648], ["O", 0.0323, 0.1422, 0.9051], ["O", 0.9559, 0.4673, 0.8169], ["O", 0.3234, 0.3161, 0.9199], ["O", 0.7368, 0.1938, 0.7016], ["O", 0.9824, 0.8478, 0.7327], ["Ta", 0.7006, 0.5185, 0.6773], ["O", 0.8253, 0.3344, 0.9122], ["O", 0.9734, 0.8239, 0.8822], ["O", 0.3225, 0.9013, 0.901], ["O", 0.9002, 0.7599, 0.7865], ["O", 0.4689, 0.5035, 0.9621], ["O", 0.5017, 0.2006, 0.9124], ["O", 0.7366, 0.7181, 0.8364], ["Ta", 0.3064, 0.7815, 0.6689], ["O", 0.99, 0.0078, 0.6463], ["O", 0.5249, 0.7352, 0.7821], ["O", 0.2425, 0.3924, 0.6997], ["O", 0.5712, 0.3688, 0.8586], ["O", 0.7939, 0.1778, 0.9629], ["O", 0.1989, 0.5409, 0.8496], ["Ta", 0.1345, 0.6266, 0.8186], ["O", 0.7997, 0.3626, 0.7491], ["O", 0.7614, 0.6775, 0.6997], ["Ta", 0.6818, 0.1824, 0.9347], ["Ta", 0.5539, 0.3777, 0.8181], ["O", 0.7526, 0.9124, 0.8019], ["O", 0.1781, 0.3201, 0.9599], ["O", 0.0196, 0.5023, 0.9585], ["O", 0.2478, 0.8922, 0.7435], ["O", 0.623, 0.4973, 0.916], ["O", 0.5857, 0.535, 0.7973], ["O", 0.3238, 0.2114, 0.6488], ["O", 0.1857, 0.6112, 0.686], ["O", 0.9795, 0.2988, 0.8742], ["O", 0.297, 0.1332, 0.961], ["Ta", 0.0864, 0.8545, 0.7667], ["O", 0.671, 0.8491, 0.9592], ["O", 0.9964, 0.4485, 0.6456], ["O", 0.6828, 0.3412, 0.8016], ["Ta", 0.7221, 0.7358, 0.7916], ["O", 0.0065, 0.028, 0.9615], ["Si", 0.9013, 0.1423, 0.8875], ["Ta", 0.4817, 0.351, 0.8961], ["O", 0.2422, 0.861, 0.9615], ["O", 0.1044, 0.7097, 0.7851], ["O", 0.4901, 0.9285, 0.8195], ["O", 0.7294, 0.8244, 0.8962], ["O", 0.7046, 0.8543, 0.6476], ["O", 0.5158, 0.4138, 0.6959], ["Ta", 0.5916, 0.1514, 0.6726], ["O", 0.02, 0.3544, 0.7707], ["O", 0.8472, 0.0344, 0.8609], ["O", 0.4619, 0.6778, 0.9168], ["O", 0.2465, 0.0375, 0.8579], ["O", 0.8306, 0.9389, 0.7042], ["Ta", 0.8496, 0.3324, 0.7867], ["O", 0.7658, 0.6411, 0.9639], ["O", 0.3758, 0.2399, 0.8109], ["O", 0.883, 0.5828, 0.9228], ["Si", 0.3773, 0.8668, 0.7371], ["O", 0.3738, 0.4254, 0.8731], ["Ta", 0.3638, 0.3652, 0.671], ["O", 0.7638, 0.0818, 0.909], ["Ta", 0.849, 0.015, 0.6664], ["O", 0.987, 0.2143, 0.6755], ["O", 0.164, 0.0127, 0.7893], ["O", 0.1576, 0.2489, 0.841], ["Si", 0.8342, 0.3458, 0.7159], ["O", 0.0002, 0.3849, 0.7145], ["Ta", 0.9993, 0.5015, 0.919], ["Ta", 0.333, 0.5093, 0.9394], ["O", 0.8033, 0.6138, 0.6452], ["O", 0.7668, 0.117, 0.646], ["Ta", 0.1578, 0.8484, 0.8802], ["O", 0.7238, 0.762, 0.7496], ["O", 0.8101, 0.4558, 0.6965], ["O", 0.3787, 0.7035, 0.6441], ["O", 0.694, 0.37, 0.957], ["Si", 0.7418, 0.5245, 0.9411], ["Ta", 0.1479, 0.144, 0.9367], ["Ta", 0.8475, 0.8603, 0.8614], ["O", 0.2212, 0.3945, 0.6457], ["Si", 0.3681, 0.6303, 0.7706], ["O", 0.322, 0.4744, 0.759], ["Ta", 0.6025, 0.9493, 0.7913], ["Ta", 0.1869, 0.3944, 0.8693], ["O", 0.5348, 0.9764, 0.9274], ["O", 0.0973, 0.6602, 0.8944], ["O", 0.2974, 0.6185, 0.9634], ["O", 0.4134, 0.8828, 0.7024], ["O", 0.5127, 0.503, 0.6475], ["O", 0.9981, 0.959, 0.8334]]}, "structure_after_r2scan": {"lattice_angstrom": [[9.567, 5.524, 0.0], [-9.567, 5.524, 0.0], [0.0, 0.0, 46.141]], "sites_fractional": [["Ga", 0.9987, 0.4949, 0.6075], ["Ga", 0.1668, 0.831, 0.6091], ["Ga", 0.9994, 0.0002, 0.607], ["Ga", 0.1704, 0.3372, 0.6065], ["Ga", 0.3386, 0.6685, 0.6056], ["Ga", 0.3324, 0.1699, 0.6092], ["Ga", 0.5037, 0.504, 0.6071], ["Ga", 0.6691, 0.8357, 0.609], ["Ga", 0.4986, 0.9976, 0.6081], ["Ga", 0.666, 0.3339, 0.6084], ["Ga", 0.8316, 0.6635, 0.6076], ["Ga", 0.8258, 0.162, 0.608], ["N", 0.1663, 0.6638, 0.5942], ["N", 0.3315, 0.002, 0.5953], ["N", 0.1674, 0.1681, 0.5943], ["N", 0.3376, 0.5021, 0.5928], ["N", 0.505, 0.8374, 0.5933], ["N", 0.5002, 0.3343, 0.5945], ["N", 0.6683, 0.6693, 0.594], ["N", 0.834, 0.0007, 0.5932], ["N", 0.6623, 0.1672, 0.5941], ["N", 0.8336, 0.4966, 0.594], ["N", 0.0004, 0.8313, 0.5952], ["N", 0.9983, 0.3273, 0.5941], ["Ga", 0.1663, 0.6663, 0.5519], ["Ga", 0.3332, 0.0006, 0.5525], ["Ga", 0.167, 0.1668, 0.5519], ["Ga", 0.3343, 0.5004, 0.551], ["Ga", 0.5019, 0.8347, 0.5515], ["Ga", 0.5, 0.3332, 0.5521], ["Ga", 0.6669, 0.6677, 0.5519], ["Ga", 0.833, 0.0001, 0.5517], ["Ga", 0.666, 0.1668, 0.5519], ["Ga", 0.8332, 0.4991, 0.5518], ["Ga", 0.0002, 0.8329, 0.5523], ["Ga", 0.9993, 0.3319, 0.5518], ["N", 0.0, 0.5, 0.5379], ["N", 0.1667, 0.8333, 0.5379], ["N", 0.0, 0.0, 0.5379], ["N", 0.1667, 0.3333, 0.5379], ["N", 0.3333, 0.6667, 0.5379], ["N", 0.3333, 0.1667, 0.5379], ["N", 0.5, 0.5, 0.5379], ["N", 0.6667, 0.8333, 0.5379], ["N", 0.5, 0.0, 0.5379], ["N", 0.6667, 0.3333, 0.5379], ["N", 0.8333, 0.6667, 0.5379], ["N", 0.8333, 0.1667, 0.5379], ["Ga", 0.0, 0.5, 0.4955], ["Ga", 0.1667, 0.8333, 0.4955], ["Ga", 0.0, 0.0, 0.4955], ["Ga", 0.1667, 0.3333, 0.4955], ["Ga", 0.3333, 0.6667, 0.4955], ["Ga", 0.3333, 0.1667, 0.4955], ["Ga", 0.5, 0.5, 0.4955], ["Ga", 0.6667, 0.8333, 0.4955], ["Ga", 0.5, 0.0, 0.4955], ["Ga", 0.6667, 0.3333, 0.4955], ["Ga", 0.8333, 0.6667, 0.4955], ["Ga", 0.8333, 0.1667, 0.4955], ["N", 0.1667, 0.6667, 0.4816], ["N", 0.3333, 1.0, 0.4816], ["N", 0.1667, 0.1667, 0.4816], ["N", 0.3333, 0.5, 0.4816], ["N", 0.5, 0.8333, 0.4816], ["N", 0.5, 0.3333, 0.4816], ["N", 0.6667, 0.6667, 0.4816], ["N", 0.8333, 1.0, 0.4816], ["N", 0.6667, 0.1667, 0.4816], ["N", 0.8333, 0.5, 0.4816], ["N", 0.0, 0.8333, 0.4816], ["N", 1.0, 0.3333, 0.4816], ["Ga", 0.1667, 0.6667, 0.4392], ["Ga", 0.3333, 1.0, 0.4392], ["Ga", 0.1667, 0.1667, 0.4392], ["Ga", 0.3333, 0.5, 0.4392], ["Ga", 0.5, 0.8333, 0.4392], ["Ga", 0.5, 0.3333, 0.4392], ["Ga", 0.6667, 0.6667, 0.4392], ["Ga", 0.8333, 1.0, 0.4392], ["Ga", 0.6667, 0.1667, 0.4392], ["Ga", 0.8333, 0.5, 0.4392], ["Ga", 0.0, 0.8333, 0.4392], ["Ga", 1.0, 0.3333, 0.4392], ["N", 0.0, 0.5, 0.4253], ["N", 0.1667, 0.8333, 0.4253], ["N", 0.0, 0.0, 0.4253], ["N", 0.1667, 0.3333, 0.4253], ["N", 0.3333, 0.6667, 0.4253], ["N", 0.3333, 0.1667, 0.4253], ["N", 0.5, 0.5, 0.4253], ["N", 0.6667, 0.8333, 0.4253], ["N", 0.5, 0.0, 0.4253], ["N", 0.6667, 0.3333, 0.4253], ["N", 0.8333, 0.6667, 0.4253], ["N", 0.8333, 0.1667, 0.4253], ["Ga", 0.0, 0.5, 0.3829], ["Ga", 0.1667, 0.8333, 0.3829], ["Ga", 0.0, 0.0, 0.3829], ["Ga", 0.1667, 0.3333, 0.3829], ["Ga", 0.3333, 0.6667, 0.3829], ["Ga", 0.3333, 0.1667, 0.3829], ["Ga", 0.5, 0.5, 0.3829], ["Ga", 0.6667, 0.8333, 0.3829], ["Ga", 0.5, 0.0, 0.3829], ["Ga", 0.6667, 0.3333, 0.3829], ["Ga", 0.8333, 0.6667, 0.3829], ["Ga", 0.8333, 0.1667, 0.3829], ["N", 0.1667, 0.6667, 0.3691], ["N", 0.3333, 1.0, 0.3691], ["N", 0.1667, 0.1667, 0.3691], ["N", 0.3333, 0.5, 0.3691], ["N", 0.5, 0.8333, 0.3691], ["N", 0.5, 0.3333, 0.3691], ["N", 0.6667, 0.6667, 0.3691], ["N", 0.8333, 1.0, 0.3691], ["N", 0.6667, 0.1667, 0.3691], ["N", 0.8333, 0.5, 0.3691], ["N", 0.0, 0.8333, 0.3691], ["N", 1.0, 0.3333, 0.3691], ["H", 0.3333, 1.0, 0.347], ["H", 0.1667, 0.1667, 0.347], ["H", 0.3333, 0.5, 0.347], ["H", 0.5, 0.8333, 0.347], ["H", 0.6667, 0.6667, 0.347], ["H", 0.6667, 0.1667, 0.347], ["H", 0.8333, 0.5, 0.347], ["H", 0.0, 0.8333, 0.347], ["H", 1.0, 0.3333, 0.347], ["Ga", 0.0023, 0.5004, 0.9991], ["Ga", 0.1741, 0.8352, 0.9996], ["Ga", 0.9998, 0.0004, 0.001], ["Ga", 0.1676, 0.3306, 0.0], ["Ga", 0.3291, 0.6626, 0.0012], ["Ga", 0.3324, 0.1646, 0.0003], ["Ga", 0.4993, 0.5023, 0.0009], ["Ga", 0.6662, 0.8338, 0.9994], ["Ga", 0.5019, 0.0104, 0.0013], ["Ga", 0.6674, 0.334, 0.9985], ["Ga", 0.8279, 0.6644, 0.0007], ["Ga", 0.8319, 0.1671, 0.0019], ["N", 0.1648, 0.6662, 0.0141], ["N", 0.3332, 0.0012, 0.0155], ["N", 0.167, 0.1657, 0.0148], ["N", 0.3312, 0.4977, 0.0153], ["N", 0.4983, 0.8366, 0.012], ["N", 0.5013, 0.3338, 0.0127], ["N", 0.6641, 0.6697, 0.0149], ["N", 0.8317, 0.9993, 0.0139], ["N", 0.6693, 0.1726, 0.0155], ["N", 0.835, 0.4994, 0.0133], ["N", 0.0013, 0.8313, 0.0121], ["N", 0.0016, 0.3336, 0.0133], ["Ga", 0.166, 0.6665, 0.0562], ["Ga", 0.3331, 0.0002, 0.0568], ["Ga", 0.1672, 0.1671, 0.0565], ["Ga", 0.3329, 0.4992, 0.0567], ["Ga", 0.4999, 0.8339, 0.0556], ["Ga", 0.5005, 0.3332, 0.0556], ["Ga", 0.666, 0.6671, 0.0566], ["Ga", 0.8329, 0.9997, 0.0563], ["Ga", 0.6669, 0.1681, 0.0569], ["Ga", 0.8336, 0.4993, 0.0557], ["Ga", 0.0006, 0.8329, 0.0555], ["Ga", 0.0009, 0.334, 0.0559], ["N", 0.0, 0.5, 0.0702], ["N", 0.1667, 0.8333, 0.0702], ["N", 0.0, 0.0, 0.0702], ["N", 0.1667, 0.3333, 0.0702], ["N", 0.3333, 0.6667, 0.0702], ["N", 0.3333, 0.1667, 0.0702], ["N", 0.5, 0.5, 0.0702], ["N", 0.6667, 0.8333, 0.0702], ["N", 0.5, 0.0, 0.0702], ["N", 0.6667, 0.3333, 0.0702], ["N", 0.8333, 0.6667, 0.0702], ["N", 0.8333, 0.1667, 0.0702], ["Ga", 0.0, 0.5, 0.1126], ["Ga", 0.1667, 0.8333, 0.1126], ["Ga", 0.0, 0.0, 0.1126], ["Ga", 0.1667, 0.3333, 0.1126], ["Ga", 0.3333, 0.6667, 0.1126], ["Ga", 0.3333, 0.1667, 0.1126], ["Ga", 0.5, 0.5, 0.1126], ["Ga", 0.6667, 0.8333, 0.1126], ["Ga", 0.5, 0.0, 0.1126], ["Ga", 0.6667, 0.3333, 0.1126], ["Ga", 0.8333, 0.6667, 0.1126], ["Ga", 0.8333, 0.1667, 0.1126], ["N", 0.1667, 0.6667, 0.1264], ["N", 0.3333, 1.0, 0.1264], ["N", 0.1667, 0.1667, 0.1264], ["N", 0.3333, 0.5, 0.1264], ["N", 0.5, 0.8333, 0.1264], ["N", 0.5, 0.3333, 0.1264], ["N", 0.6667, 0.6667, 0.1264], ["N", 0.8333, 1.0, 0.1264], ["N", 0.6667, 0.1667, 0.1264], ["N", 0.8333, 0.5, 0.1264], ["N", 0.0, 0.8333, 0.1264], ["N", 1.0, 0.3333, 0.1264], ["Ga", 0.1667, 0.6667, 0.1689], ["Ga", 0.3333, 1.0, 0.1689], ["Ga", 0.1667, 0.1667, 0.1689], ["Ga", 0.3333, 0.5, 0.1689], ["Ga", 0.5, 0.8333, 0.1689], ["Ga", 0.5, 0.3333, 0.1689], ["Ga", 0.6667, 0.6667, 0.1689], ["Ga", 0.8333, 1.0, 0.1689], ["Ga", 0.6667, 0.1667, 0.1689], ["Ga", 0.8333, 0.5, 0.1689], ["Ga", 0.0, 0.8333, 0.1689], ["Ga", 1.0, 0.3333, 0.1689], ["N", 0.0, 0.5, 0.1827], ["N", 0.1667, 0.8333, 0.1827], ["N", 0.0, 0.0, 0.1827], ["N", 0.1667, 0.3333, 0.1827], ["N", 0.3333, 0.6667, 0.1827], ["N", 0.3333, 0.1667, 0.1827], ["N", 0.5, 0.5, 0.1827], ["N", 0.6667, 0.8333, 0.1827], ["N", 0.5, 0.0, 0.1827], ["N", 0.6667, 0.3333, 0.1827], ["N", 0.8333, 0.6667, 0.1827], ["N", 0.8333, 0.1667, 0.1827], ["Ga", 0.0, 0.5, 0.2251], ["Ga", 0.1667, 0.8333, 0.2251], ["Ga", 0.0, 0.0, 0.2251], ["Ga", 0.1667, 0.3333, 0.2251], ["Ga", 0.3333, 0.6667, 0.2251], ["Ga", 0.3333, 0.1667, 0.2251], ["Ga", 0.5, 0.5, 0.2251], ["Ga", 0.6667, 0.8333, 0.2251], ["Ga", 0.5, 0.0, 0.2251], ["Ga", 0.6667, 0.3333, 0.2251], ["Ga", 0.8333, 0.6667, 0.2251], ["Ga", 0.8333, 0.1667, 0.2251], ["N", 0.1667, 0.6667, 0.239], ["N", 0.3333, 1.0, 0.239], ["N", 0.1667, 0.1667, 0.239], ["N", 0.3333, 0.5, 0.239], ["N", 0.5, 0.8333, 0.239], ["N", 0.5, 0.3333, 0.239], ["N", 0.6667, 0.6667, 0.239], ["N", 0.8333, 1.0, 0.239], ["N", 0.6667, 0.1667, 0.239], ["N", 0.8333, 0.5, 0.239], ["N", 0.0, 0.8333, 0.239], ["N", 1.0, 0.3333, 0.239], ["H", 0.3333, 1.0, 0.2611], ["H", 0.1667, 0.1667, 0.2611], ["H", 0.3333, 0.5, 0.2611], ["H", 0.5, 0.8333, 0.2611], ["H", 0.6667, 0.6667, 0.2611], ["H", 0.6667, 0.1667, 0.2611], ["H", 0.8333, 0.5, 0.2611], ["H", 0.0, 0.8333, 0.2611], ["H", 1.0, 0.3333, 0.2611], ["O", 0.5155, 0.0991, 0.9653], ["O", 0.1907, 0.0047, 0.9161], ["O", 0.6437, 0.3168, 0.6495], ["O", 0.5101, 0.9519, 0.7576], ["Ta", 0.6178, 0.8463, 0.9219], ["O", 0.1069, 0.1816, 0.7449], ["O", 0.2726, 0.6073, 0.7989], ["O", 0.7625, 0.1359, 0.7912], ["Ta", 0.3512, 0.9979, 0.9363], ["Ta", 0.0906, 0.4087, 0.6737], ["Ta", 0.1785, 0.0869, 0.8271], ["O", 0.3285, 0.694, 0.7447], ["O", 0.4699, 0.1482, 0.6947], ["Si", 0.8221, 0.8037, 0.7221], ["Ta", 0.1447, 0.3513, 0.741], ["O", 0.1605, 0.7625, 0.8427], ["O", 0.4765, 0.9858, 0.6485], ["O", 0.1669, 0.4482, 0.9097], ["O", 0.1845, 0.8164, 0.6484], ["O", 0.0304, 0.1318, 0.9048], ["O", 0.9484, 0.4548, 0.8177], ["O", 0.3231, 0.3063, 0.9206], ["O", 0.7381, 0.19, 0.7018], ["O", 0.977, 0.8364, 0.7319], ["Ta", 0.6959, 0.5136, 0.677], ["O", 0.8288, 0.3227, 0.9128], ["O", 0.9734, 0.8115, 0.8828], ["O", 0.3244, 0.8969, 0.9005], ["O", 0.8948, 0.7456, 0.786], ["O", 0.4664, 0.4968, 0.962], ["O", 0.5006, 0.1919, 0.9127], ["O", 0.733, 0.7001, 0.8366], ["Ta", 0.3073, 0.7802, 0.6691], ["O", 0.9894, 0.007, 0.6466], ["O", 0.5243, 0.7267, 0.7827], ["O", 0.2416, 0.3901, 0.7], ["O", 0.5683, 0.3619, 0.8583], ["O", 0.7914, 0.1664, 0.9631], ["O", 0.1894, 0.5257, 0.8495], ["Ta", 0.1285, 0.6141, 0.8182], ["O", 0.7977, 0.3579, 0.7492], ["O", 0.7522, 0.6705, 0.6998], ["Ta", 0.6813, 0.1718, 0.9346], ["Ta", 0.5507, 0.3639, 0.8176], ["O", 0.7519, 0.8996, 0.8035], ["O", 0.1762, 0.3107, 0.96], ["O", 0.0159, 0.4978, 0.9589], ["O", 0.2446, 0.8803, 0.7434], ["O", 0.6172, 0.4854, 0.9161], ["O", 0.583, 0.522, 0.797], ["O", 0.3228, 0.2082, 0.6489], ["O", 0.1864, 0.6105, 0.6866], ["O", 0.9718, 0.2813, 0.8732], ["O", 0.2962, 0.1248, 0.9612], ["Ta", 0.0806, 0.8409, 0.7658], ["O", 0.6682, 0.8403, 0.9591], ["O", 0.9952, 0.449, 0.646], ["O", 0.6775, 0.322, 0.8021], ["Ta", 0.7184, 0.7233, 0.7916], ["O", 0.0066, 0.0198, 0.9616], ["Si", 0.8973, 0.1264, 0.8871], ["Ta", 0.4784, 0.3396, 0.8955], ["O", 0.2428, 0.8534, 0.9617], ["O", 0.0957, 0.6945, 0.7846], ["O", 0.5047, 0.9307, 0.8215], ["O", 0.7299, 0.8104, 0.8969], ["O", 0.7045, 0.8547, 0.6478], ["O", 0.5119, 0.4046, 0.6958], ["Ta", 0.5949, 0.1494, 0.6722], ["O", 0.024, 0.3588, 0.7708], ["O", 0.8427, 0.0161, 0.8609], ["O", 0.4592, 0.6692, 0.9167], ["O", 0.2448, 0.0287, 0.8575], ["O", 0.8295, 0.935, 0.7044], ["Ta", 0.8483, 0.3242, 0.7864], ["O", 0.765, 0.6298, 0.9636], ["O", 0.3725, 0.2251, 0.8108], ["O", 0.877, 0.5697, 0.9213], ["Si", 0.3757, 0.8568, 0.7374], ["O", 0.365, 0.4113, 0.8738], ["Ta", 0.3616, 0.3618, 0.671], ["O", 0.7605, 0.0682, 0.9088], ["Ta", 0.8495, 0.0147, 0.6668], ["O", 0.9849, 0.2135, 0.6758], ["O", 0.1566, 0.9984, 0.7885], ["O", 0.152, 0.2343, 0.8404], ["Si", 0.8332, 0.3431, 0.716], ["O", 0.9996, 0.385, 0.7145], ["Ta", 0.999, 0.4944, 0.9193], ["Ta", 0.3313, 0.5002, 0.9386], ["O", 0.8027, 0.6121, 0.6455], ["O", 0.7657, 0.1161, 0.6462], ["Ta", 0.1589, 0.8401, 0.8798], ["O", 0.7218, 0.7587, 0.7498], ["O", 0.8051, 0.4509, 0.6968], ["O", 0.3771, 0.6995, 0.6444], ["O", 0.6935, 0.3606, 0.9568], ["Si", 0.7386, 0.5134, 0.9405], ["Ta", 0.1471, 0.1354, 0.9366], ["Ta", 0.8452, 0.8433, 0.8614], ["O", 0.2195, 0.3932, 0.6458], ["Si", 0.3672, 0.623, 0.7711], ["O", 0.3202, 0.4658, 0.7603], ["Ta", 0.606, 0.9416, 0.792], ["Ta", 0.1776, 0.3787, 0.8688], ["O", 0.5329, 0.9667, 0.9278], ["O", 0.1017, 0.6558, 0.8958], ["O", 0.2925, 0.6053, 0.9632], ["O", 0.4156, 0.8776, 0.703], ["O", 0.5111, 0.5013, 0.6478], ["O", 0.9961, 0.9422, 0.8337]]}, "definitions": "The barrier for holes is the channel's valence edge less the insulator's, and that for electrons is the insulator's conduction edge less the channel's. By our own rule, the glass's valence edge passes over one filled level for every 20 anions, which in oxides usually puts it 0.2 to 0.7 eV under the highest, and with nitrogen can put it further. Its conduction edge passes over up to as many empty levels that are spread over fewer than ten atoms.", "run_times": ["r²SCAN and HSE06 on the channel's crystal (4 atoms): 11 s on 16 vCPUs (Intel Xeon).", "melt, quench and vibrations of the glass with PET-MAD, 6 runs (102 atoms): 1,055 to 2,287 s each on 4 vCPUs (AMD EPYC, Intel Xeon).", "r²SCAN relaxation of the glass in the DFT code, 6 runs (102 atoms): 179 to 364 s each on 16 vCPUs (AMD EPYC, Intel Xeon).", "levels of the glass in the DFT code, once with HSE06 and twice with dielectric-dependent PBE0, 6 runs (102 atoms): 189 to 661 s each on 16 vCPUs (AMD EPYC, Intel Xeon).", "melt and quench of the insulator on the channel with PET-MAD, 10 runs (279 atoms): 1,370 to 1,750 s each on 16 vCPUs (AMD EPYC).", "r²SCAN relaxation of the stack in the DFT code, 10 runs (369 atoms): 388 to 799 s each on 16 vCPUs (AMD EPYC, Intel Xeon)."]}